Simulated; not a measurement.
{"formula": "Cs2NpCl4F2", "space_group": "I4/mmm", "property": "magnetic ordering temperature, exchange couplings and magnons", "method": {"name": "r²SCAN+U (U = 1 eV on Np) fit to collinear orders' energies, with a classical Monte Carlo", "program": "The DFT code and UppASD 6.0.2", "known_error": "Our tests had too few crystals with such spins to give its error."}, "notes": ["These values belong to the calculated collinear order, which may well not be the real one, and another order would have others.", "The couplings are from the energies of collinear orders, with the relaxed crystal held. 10 runs were made, in cells of up to 36 atoms. The k-meshes have 9 to 27 points.", "The remaining notes are on the crystal's structure and ground state.", "The ground state's moments on neptunium are the spins alone, without the orbital moments that spin–orbit coupling brings. The real moments on neptunium, and their order, may be quite different, or they may vanish.", "With spin–orbit coupling a gap in r²SCAN+U is usually too narrow, so it needn't be nearer the real one than the gap without.", "r²SCAN+U can choose the wrong magnetic order, or give one to a crystal that really has none."], "caution": "Some of these results are doubtful; see the notes after them.", "values": {"curie_temperature_K": null}, "structure": {"cell": {"a": 7.624, "c": 9.949}, "sites": [["Cs", "4d", 0, 0.5, 0.25], ["Np", "2a", 0, 0, 0], ["Cl", "8h", 0.2463, 0.2463, 0], ["F", "4e", 0, 0, 0.2096]], "relaxed_in": "r²SCAN+U (U = 1 eV on Np)", "starting_structure": "a calculated one, made by putting other elements into a structure from the Materials Project or the Crystallography Open Database and relaxing it with the learned potential PET-OMat"}, "ground_state": {"method": "r²SCAN+U", "program": "dft", "energy_above_hull_meV_per_atom": 38, "magnetic_order": "ferromagnetic", "kind_of_order_is_decided_in_this_method": false}, "notes_on_the_results": {"notes": ["Because of the f moments of Np, none of the figures below is given as a value.", "They are fitted to E = −Σ J e·e over pairs of unit vectors, so a positive J favours parallel spins. There are 2 couplings, out to 7.6 Å, which take in those of longer bonds. The fit misses the energies by 0.00 meV per spin, where those energies span 0.03 meV per spin. The spins are Np 3.0 μB, by the orders' net moments. Spin–orbit coupling is left out, and the functional describes the f moments of Np badly, so what follows may be far from the truth.", "No coupling reaches 0.01 meV, so its spins are as good as free, and there are no values.", "The remaining notes are on the crystal's structure and ground state.", "The magnetic order is undecided, since the lowest states are too close to rank with confidence. The spins lie 7.3 Å or more apart and hardly couple, so they would be paramagnetic at all but the lowest temperatures."]}, "run_times": {"this_property": ["r²SCAN+U single point, 6 runs (18 atoms, spin-polarised): from 39 s to 61 s (both of those: 3×3×3 k-mesh) on 4 vCPUs (Intel Xeon), summing to 5.1 min.", "r²SCAN+U single point, 4 runs (36 atoms, spin-polarised): from 27 s (9 k-points) to 67 s (12 k-points) on 16 vCPUs, summing to 3.1 min.", "Together these used 70 vCPU-minutes."]}}